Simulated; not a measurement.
{"formula": "Y2ScZn2", "space_group": "P4/mbm", "property": "plasma frequency and Fermi velocity", "method": {"name": "r²SCAN", "program": "The DFT code and BoltzTraP2 26.3.1", "known_error": "In our tests on 28 metals, its plasma frequencies missed the measured ones by 13% in the median and were mostly too high, most of all in the magnets Fe and FeSn, at 1.7 and 2.6 times the measured."}, "notes": ["BoltzTraP2 interpolated the bands from 208 irreducible k-points. The sums over the Fermi surface are at 300 K, without spin–orbit coupling, averaged over magnetic domains. The plasma frequency is Drude's, unscreened. All electrons are taken to have one mean free path λ, which isn't calculated. Correlations that make electrons heavier are left out.", "These are the figures of the magnetic order that is given, and can change much with that order."], "caution": "The crystal's structure or ground state is in some doubt; see the notes after the results.", "values": {"plasma_frequency_eV": 2.49, "rms_fermi_velocity_1e5_m_per_s": 2.62, "resistivity_times_mean_free_path_1e-16_ohm_m2": 23.1, "lowest_plasma_frequency_eV": 1.42, "highest_plasma_frequency_eV": 3.83, "resistivity_times_mean_free_path_along_best_axis_1e-16_ohm_m2": 10.7, "resistivity_times_mean_free_path_along_worst_axis_1e-16_ohm_m2": 55.2}, "structure": {"cell": {"a": 7.936, "c": 3.777}, "sites": [["Y", "4g", 0.1712, 0.6712, 0], ["Sc", "2b", 0, 0, 0.5], ["Zn", "4h", 0.3737, 0.8737, 0.5]], "relaxed_in": "r²SCAN", "starting_structure": "a calculated one from the Alexandria database"}, "ground_state": {"method": "r²SCAN", "program": "dft", "energy_above_hull_meV_per_atom": 60, "magnetic_order": "antiferromagnetic"}, "notes_on_the_results": {"notes": ["The plasma frequency is 1.42 eV in the ab plane and 3.83 along c, with a root mean square of 2.49. On their own k-mesh, these sums have 0.82 states per eV and atom at the Fermi level.", "The resistivity times λ is 55.2 × 10⁻¹⁶ Ω m² in the ab plane and 10.7 along c, with a harmonic mean of 23.1.", "The remaining notes are on the crystal's structure and ground state.", "Only some starts reach its moments, and DFT often gives such a metal moments that the real one lacks, so this one's may not be real."]}, "run_times": {"this_property": ["r²SCAN single point with band energies, 5 runs (20 atoms, 224 k-points, spin-polarised): from 93 s (bands at 208 k-points) to 6.6 min (bands at 320 k-points) on 16 vCPUs, summing to 16 min.", "BoltzTraP2, band interpolation and Boltzmann transport, 3 runs (20 atoms, 44 bands): from 7 s (36 irreducible k-points) to 9 s (208 irreducible k-points) on 4 vCPUs (AMD EPYC), summing to 24 s.", "Together these used 4.2 vCPU-hours."]}}